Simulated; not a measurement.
{"formula": "YZnPO", "space_group": "R-3m", "property": "vacancy", "of": {"defect": "Zn vacancy", "charge": 0}, "method": {"name": "r²SCAN supercell, relaxed in a fixed cell", "program": "dft", "known_error": "In 25 pure metals the vacancy's energy was 0.3 eV from the measured one on average and up to 1.1 eV off, and five vacancies other than O's in compounds with a gap were 0.2 to 1.1 eV too low; no alloy or metallic compound was checked, and of magnetic compounds only two oxides, whose O vacancies were 0.3 and 0.9 eV too high."}, "notes": ["It is in a supercell of 64 atoms that repeats every 10.3 Å.", "In the compound the chemical potential of Zn is at most its element's, and wherever it is lower, the vacancy costs less by as much.", "This functional tends to spread holes that may really be localised, with a distortion and a deep level, and no starting structure was made to localise a single one.", "Only the neutral defect was calculated, though in a crystal with a gap a charged one may cost less.", "The remaining notes are on the crystal's structure and ground state.", "The gap in r²SCAN is typically 20 to 30% too narrow, by our tests."], "caution": "Some of these results are doubtful; see the notes after them.", "values": {"formation_energy_with_its_atom_put_in_its_element_eV": 1.7, "the_same_with_no_atom_moved_eV": 2.06, "element_as": "hcp Zn (space group P6_3/mmc)", "change_of_net_moment_muB": 0.0}, "structure": {"cell": {"a": 3.875, "c": 30.299}, "sites": [["Y", "6c", 0, 0, 0.1203], ["Zn", "6c", 0, 0, 0.3037], ["P", "6c", 0, 0, 0.3877], ["O", "6c", 0, 0, 0.1945]], "relaxed_in": "r²SCAN", "starting_structure": "a calculated one from the Materials Project"}, "ground_state": {"method": "r²SCAN", "program": "dft", "energy_above_hull_meV_per_atom": 0, "magnetic_order": "none"}, "notes_on_the_results": {"notes": ["Relaxing moves the nearest atoms: 4 P by between 0.08 Å inwards and 0.08 Å outwards.", "The crystal's gap in r²SCAN is 1.56 eV, and the vacancy leaves 2.0 holes in the valence band or near it. Electrons or holes crowd the band of so small a cell, and an estimate of that, 0.40 eV, has been taken off the energy. Even so, the vacancy's energy can lie 0.5 eV from a lone one's.", "A learned potential (PET-OMat) gave DFT its first guess, and found no other low minimum by pushing the atoms around this vacancy. Two further starting structures for DFT had a new bond between two of the vacancy's anions. Those gave no clearly lower form. Also relaxed: the same site from a starting structure with bonded anions, 1.41 eV higher (its largest move is P's 0.92 Å and its shortest new contact is P–P at 2.32 Å).", "The remaining notes are on the crystal's structure and ground state.", "Learned potentials relaxed some other structures of this formula and put them higher, and DFT didn't calculate them, so one may still be lower."]}, "run_times": {"this_property": ["The learned potential PET-OMat, relaxations of a supercell with a vacancy (63 atoms, 1 defect position): 29 s on 16 vCPUs (Intel Xeon).", "r²SCAN relaxation in a fixed cell, 4 runs (8 k-points): from 29 s (63 atoms, 5 steps) to 50 s (63 atoms, 10 steps) on 16 vCPUs (AMD EPYC), summing to 2.3 min.", "r²SCAN single point, 8 runs (63 atoms): from 22 s (8 k-points) to 64 s (3×3×3 k-mesh) on 16 vCPUs (AMD EPYC), summing to 5.4 min.", "r²SCAN single point, 2 runs (8 atoms): 9 s (64 k-points) and 17 s (216 k-points) on 4 vCPUs (AMD EPYC).", "Together these used 2.2 vCPU-hours.", "Its runs, timed or not, include those on the perfect crystal, but not any shared ones behind its element's energy."]}}